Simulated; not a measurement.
{"formula": "KYMnS3", "space_group": "Cmcm", "property": "band gap", "method": {"name": "HSE06, without phonons or spin–orbit coupling", "program": "dft", "known_error": "In our tests on eight chalcogenides of divalent manganese, HSE06 missed the measured gap by 0.3 eV on average, and was about 1 eV too narrow in the one oxide."}, "notes": ["Whether the gap is direct is judged in the zone of the magnetic cell, which is twice as large as the crystal's primitive cell and folds its bands.", "Excitations within a partly filled d shell can absorb light far below this gap.", "The remaining notes are on the crystal's structure and ground state.", "r²SCAN+rVV10 can choose the wrong magnetic order, or give one to a crystal that really has none."], "values": {"band_gap_eV": 3.08, "gap_type": "indirect", "least_direct_gap_eV": 3.15}, "structure": {"cell": {"a": 3.998, "b": 13.877, "c": 10.607}, "sites": [["K", "4c", 0, 0.2579, 0.25], ["Y", "4a", 0, 0, 0], ["Mn", "4c", 0, 0.5374, 0.25], ["S", "4c", 0, 0.9393, 0.25], ["S", "8f", 0, 0.3735, 0.5628]], "relaxed_in": "r²SCAN+rVV10", "starting_structure": "a calculated one from the Alexandria database"}, "ground_state": {"method": "r²SCAN+rVV10", "program": "dft", "energy_above_hull_meV_per_atom": 38, "band_gap_eV": 2.03, "magnetic_order": "antiferromagnetic"}, "run_times": {"this_property": ["HSE06 single point with band energies (24 atoms, 12 k-points, bands at 6 k-points, spin-polarised): 2.6 min on 16 vCPUs (Intel Xeon)."]}}